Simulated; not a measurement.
{"formula": "Ba3Ir(CN)3", "space_group": "P6_3/m", "property": "electronic permittivity and Born charges", "method": {"name": "HSE06 perturbation theory, with the ions held, on the structure from r²SCAN", "program": "dft", "known_error": "In our tests of HSE06 on 19 crystals without moments, the electronic permittivity was typically 2% from the measured one, and at worst 35% too low."}, "notes": ["The indices and the reflectance, at normal incidence, hold well below the gap and above the vibrations, and the polarisability is by Clausius and Mossotti's relation. A single permittivity is a mean over directions, and the single index and the reflectance follow from the mean electronic permittivity. The principal indices are listed lowest first, and the birefringence is their spread.", "Tensors have x along a and y in the plane of a and b, and a Born tensor is that of the atom at its site's listed position, with a row for each direction of the field.", "The structure's stability wasn't tested in HSE06.", "The values leave out spin–orbit coupling."], "caution": "Some of these results are doubtful; see the notes after them.", "values": {"electronic_permittivity": 5.4, "refractive_index": 2.32, "principal_refractive_indices": [2.216, 2.377, 2.377], "birefringence": 0.161, "reflectance_below_the_gap": 0.159, "electronic_polarisability_Å3_per_formula_unit": 30.6, "electronic_permittivity_tensor": [[5.65, 0, 0], [0, 5.65, 0], [0, 0, 4.91]], "born_charges_e": [{"site": "Ba", "mean": 2.52, "tensor": [[1.75, -1.01, 0], [-1.41, 3.24, 0], [0, 0, 2.57]]}, {"site": "Ir", "mean": -4.48, "tensor": [[-4.35, -0.02, 0], [0.02, -4.35, 0], [0, 0, -4.74]]}, {"site": "C", "mean": 1.82, "tensor": [[3.95, -0.58, 0], [-0.01, 0.85, 0], [0, 0, 0.66]]}, {"site": "N", "mean": -2.84, "tensor": [[-5.27, -0.07, 0], [-0.25, -1.61, 0], [0, 0, -1.65]]}]}, "structure": {"cell": {"a": 9.267, "c": 5.793}, "sites": [["Ba", "6h", 0.3757, 0.0715, 0.25], ["Ir", "2c", "1/3", "2/3", 0.25], ["C", "6h", 0.1477, 0.6994, 0.25], ["N", "6h", 0.0303, 0.7262, 0.25]], "relaxed_in": "r²SCAN", "starting_structure": "a calculated one from the Materials Project"}, "ground_state": {"method": "r²SCAN", "program": "dft", "energy_above_hull_meV_per_atom": 0, "magnetic_order": "none"}, "notes_on_the_results": {"notes": ["Where the gap without exact exchange is narrow or closed, as it is here, HSE06's electronic permittivity can be far off.", "The remaining notes are on the crystal's structure and ground state.", "At its size, the gap in r²SCAN is typically 20 to 40% too narrow, by our tests, and can be under half the real one."]}, "run_times": {"this_property": ["HSE06 single point (20 atoms, 36 k-points): 28 s on 16 vCPUs (AMD EPYC).", "HSE06 DFPT permittivity and Born charges with their ground state (20 atoms, 36 k-points, further k-points of its own for the field's response): 1.9 min on 32 vCPUs (AMD EPYC).", "Together these used 68 vCPU-minutes."]}}